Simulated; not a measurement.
{"formula": "BaS3", "space_group": "P-42_1m", "property": "point defect", "of": {"defect": "P on S's site", "site": ["S", "2c", 0, 0.5, 0.2069]}, "method": {"name": "r²SCAN+rVV10 supercell at one k-point, searched from several starting structures in PBEsol, corrected for its size, and set against HSE06's band edges", "program": "VASP 6.6.1, with our DFT code for the band edges and the permittivity, and pydefect 0.10.1 for the correction", "known_error": "Twenty-four acceptors' levels were 0.26 eV from measured ones on average, and mostly too deep; formation energies were 0.5 eV off for Schottky and Frenkel pairs, nearly all in halides, and a like calculation of neutral oxygen vacancies was 0.8 eV off."}, "notes": ["Charges from +1 to −1 were calculated, in a supercell of 48 atoms whose images lie 9.7 Å apart. There, at one mean-value k-point, away from Γ, VASP relaxed eleven defect structures with PBEsol, and then, with r²SCAN+rVV10, the best at each charge that the defect held. A relaxation stops, often at its first step in the second functional, once it is predicted to gain under 4 meV more in the first or 8 meV in the second, and that gain is counted. One that runs out of steps may have up to 50 meV left. The size correction (after Kumagai and Oba) uses a static permittivity of 10.1 to 11.8 by axis. Of two sites it is on the one that is lowest at a charge of −1, by 1.38 eV in PBEsol. Its other charges were started only there, and on another site its levels may differ.", "The remaining notes are on the crystal's structure and ground state.", "The gap in r²SCAN+rVV10 is typically 20 to 30% too narrow, by our tests."], "caution": "Some of these results are doubtful; see the notes after them.", "structure": {"cell": {"a": 6.874, "c": 4.16}, "sites": [["Ba", "2a", 0, 0, 0], ["S", "2c", 0, 0.5, 0.2069], ["S", "4e", 0.1797, 0.6797, 0.4775]], "relaxed_in": "r²SCAN+rVV10", "starting_structure": "a calculated one from the Materials Project"}, "values": {"host_band_gap_eV": 2.47, "stable_charges": [1, 0, -1], "transition_levels": [{"charges": "+1/0", "above_valence_band_eV": 0.62, "below_conduction_band_eV": 1.85}, {"charges": "0/-1", "above_valence_band_eV": 1.05, "below_conduction_band_eV": 1.42}], "formation_energy_with_fermi_level_at_valence_band_top_eV": {"+1": 1.41, "0": 2.03, "-1": 3.08}, "formation_energy_with_fermi_level_in_mid_gap_eV": 1.85, "growth_for_these_energies": {"favours_the_defect": "most", "chemical_potentials_from_elements_at_0_K_eV": {"P": -2.02, "S": -0.19}, "in_equilibrium_with": ["solid BaS from the Materials Project", "solid Ba₃P₂S₈ from the Materials Project"]}, "unpaired_electrons": {"+1": 0, "0": 1, "-1": 0}, "capture_of_a_carrier": {"charge_before": 0, "captures": "electron", "zero_phonon_line_eV": 1.42, "relaxation_energy_eV": 0.51, "mean_phonon_energy_meV": 32, "huang_rhys_factor": 15.7, "classical_barrier_to_nonradiative_capture_eV": 0.41, "emission_peak_if_radiative_eV": 0.91, "emission_width_at_300_K_eV": 0.4}}, "ground_state": {"method": "r²SCAN+rVV10", "program": "our DFT code", "energy_above_hull_meV_per_atom": 0, "magnetic_order": "none"}, "notes_on_the_results": {"notes": ["Aligned by the mean electrostatic potential, HSE06's valence-band top lies 0.44 eV below r²SCAN+rVV10's, and its conduction-band bottom 0.30 eV above r²SCAN+rVV10's, whose gap is 1.73 eV with the supercell's settings. Unless it is said below, a deep level stays put while those edges move, so its depth changes by that edge's shift.", "At a charge of −1, it has 3 S at 2.09 to 2.14 Å, where S had 2 S at 2.08 Å, and lies 0.6 Å off the site. At a charge of 0, with one unpaired electron and 51% of the atoms' spin on one S and one P, it has 3 S at 2.05 to 2.13 Å, where S had 2 S at 2.08 Å, and lies 0.8 Å off the site. At a charge of +1, it has 3 S at 2.01 to 2.14 Å, where S had 2 S at 2.08 Å, and lies 1.1 Å off the site.", "At a charge of 0 the defect can capture an electron from the conduction-band bottom, which frees 1.42 eV. The atoms then move, by 3.1 amu^½ Å in mass-weighted distance, and give 0.51 eV to phonons, so the emission peaks at 0.91 eV. Of that relaxation, 0.15 eV is the correction for the cell's size, mostly for the ions' polarisation beyond it. The motion and its forces are only those within the cell. By the forces that set off that motion, the phonons' mean energy is 32 meV, and so the Huang–Rhys factor is 16. That makes the band 0.30 eV wide at half its height in the cold, and 0.40 eV at 300 K. The two states' parabolas cross 0.41 eV up, which is the classical barrier to capture without light. Any error in HSE06's gap passes into these energies. Stiff modes rule the phonons' mean energy, so the Huang–Rhys factor is a lower bound. The electron is taken from its band's edge, though by this method it first traps itself in this crystal, by 0.35 eV, which would lower the zero-phonon line by as much. In our tests in GaN, this method's emission peaks were 0.15 to 0.9 eV too low.", "Only the nearest neighbours are listed, so longer bonds may be left out. HSE06 often makes so wide a gap too narrow, by a few tenths of an eV or, in the widest, by over 2 eV, so levels may lie further from one edge or both than is given, and one just inside the true gap may be missed. The edges' error also passes into the formation energies of charged states, and of those with a shallow or localised carrier.", "The remaining notes are on the crystal's structure and ground state.", "Learned potentials relaxed some other structures of this formula and put them higher, and DFT didn't calculate them, so one may still be lower."]}, "run_times": {"this_property": ["Our DFT code, r²SCAN single point, 2 runs (8 atoms): 5 s (48 k-points) and 9 s (192 k-points) on 4 vCPUs (AMD EPYC).", "Our DFT code, r²SCAN single point with band energies, 4 runs (8 atoms): from 6 s (48 k-points, bands at 5 k-points) to 11 s (48 k-points, bands at 54 k-points) on 4 vCPUs (AMD EPYC), summing to 32 s.", "Our DFT code, HSE06 single point with band energies (8 atoms, 54 k-points, bands at 1 k-point): 25 s on 16 vCPUs (AMD EPYC).", "Our DFT code, r²SCAN DFPT Γ-point phonons, permittivity and Born charges with their ground state (8 atoms, 72 k-points, further k-points of its own for the field's response): 16 s on 16 vCPUs (AMD EPYC).", "pydefect, finite-size charge corrections, 26 runs: 2 to 3 s each on 4 vCPUs, summing to 63 s.", "Its runs, timed or not, include those on the perfect crystal, and any on an element, but not those behind its hull of competing phases."]}}